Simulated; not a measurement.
{"title": "Selective deposition: Hf(MeCp)₂Me(OMe) [methoxo(methyl)bis(methylcyclopentadienyl)hafnium] on a layer of the inhibitor AcOH [acetic acid] on amorphous HfO₂ with 6.7 OH per nm²", "layer": {"each_molecule_binds_by": "AcOH + OH* → C₂H₃O₂* + H₂O", "note": "The layer is taken as given here, whether or not it would form and last at a process's temperature."}, "notation": "A star marks what is bound to the surface, and an inhibitor's group is written as its formula in square brackets.", "series": [{"series": "Selective deposition: Hf(MeCp)₂Me(OMe) [methoxo(methyl)bis(methylcyclopentadienyl)hafnium] on a layer of AcOH [acetic acid] on each surface", "what_changes": "the surface"}, {"series": "Selective deposition: each precursor on a layer of AcOH [acetic acid] on amorphous HfO₂ with 6.7 OH per nm²", "what_changes": "the precursor"}, {"series": "Selective deposition: Hf(MeCp)₂Me(OMe) [methoxo(methyl)bis(methylcyclopentadienyl)hafnium] on a layer of each inhibitor on amorphous HfO₂ with 6.7 OH per nm²", "what_changes": "the inhibitor"}], "method": {"slab": "The slab was cut from a glass that the learned potential PET-MAD-S 1.6 quenched from the melt, and that r²SCAN+rVV10 relaxed to zero stress. Its lower part is held, and carries three split water molecules. That potential placed the water, and annealed the slab, and r²SCAN+rVV10 then chose among several forms. Learned potentials proposed the layer's packing. For this record DFT relaxed all but the 49 held atoms of the slab's 145 (Hf₂₈C₁₆H₃₀O₇₁), in a periodic cell of 11.05 by 10.82 Å at 92° (1.19 nm²) that is 35 Å high. Those atoms and that height are the full layer's.", "dft": "Plane-wave PAW DFT, with a cutoff of 540 eV (around which the plane waves fade out), the Γ point alone, Gaussian smearing of 0.01 eV and a dipole correction. Each gas is one molecule in a box, at the same cutoff. Structures were converged on r²SCAN+rVV10's own forces, to 0.05 eV/Å, or at worst 0.1, unless a doubt says otherwise, by our optimiser, in which a learned potential only chooses the next point. Each energy is then a single point with a search for lower electronic states, magnetic ones included. The values in HSE06-D3(BJ), optB88-vdW, rev-vdW-DF2 and ωB97M-V are such single points on r²SCAN+rVV10's structures, and not those methods' own minima or saddles.", "search": "The structures were proposed by the potential PET-MAD (PET-MAD-S 1.6, learned from r²SCAN without spin), with D3(BJ) added. For binding, the whole precursor was dropped on the layer from up to 30 starts, and the lowest were briefly annealed with the layer. A reaction's own start counts as bound too, unless the potential's way in to it has a hump that would hinder it. A lower start behind such a hump is noted, or listed as a reaction if it binds by over 1.8 eV. Each search's energies count from the lowest, in DFT, of a few forms of the layer alone, among them any lower one that it had itself made. These reactions were searched, unless a note says otherwise: the sort that is fastest on the clean face and up to two others, at the roomiest places that the layer leaves, and the likeliest of a few sorts of attack on the inhibitor. For each, the precursor was lowered into the layer from up to 30 starts, held with its bonds half made, and annealed. The lowest structures were climbed to saddles, or scanned along those bonds. Where the top was low, the precursor was also drawn back out by stages, to look for a higher point on its way in. DFT then converged the best path's top and its products, but didn't follow the path between them. A saddle has a negative curvature in DFT along the reacting bonds, and may have soft unstable motions besides. Where none was reached, the top is a structure that springs held, without the springs' energy, which can lie above or below the true saddle. Where the way in has a top too, the values are for the one whose free energy at 500 K is estimated to be higher, and each rate takes whichever is higher by its own method and temperature. One search or more was repeated with springs that keep the face's reacting atoms or the attacked inhibitor in place, as its first path had strayed. That can also bar a real path, such as one that pulls an atom out of the face. A second learned potential also annealed some of the best structures, and its structure is used where DFT found that clearly lower. A lower pose or path, or another reaction altogether, may exist.", "states": "All of these are r²SCAN+rVV10's, unless a key names another method. An atom's number is its place in the cell, and a bonded neighbour is any atom within about 1.3 times the sum of the covalent radii, which at a saddle can be a mere contact. Energies count from the surface before the step, with any arriving gas far away. A slab's gap and edges are those of the whole thin slab at its k-points, surface states and underside included, so they aren't the material's own. The dipole is the whole cell's, and is positive where its positive end is on top. The room above a site is the mean distance to the inhibitors' nearest heavy atom from points 1.5, 3 and 4.5 Å above it, each counted up to 6 Å. Positions are those of the precursor and the atoms that hold it, with the vacuum along +z.", "rates": "Rates are by transition-state theory, from each named method's energies on r²SCAN+rVV10's structures, with a value for each temperature. The spread is the range of the methods' logarithms. rev-vdW-DF2 and optB88-vdW are close kin, so their agreement shows little. Gases are ideal, with their translation, rigid rotation, symmetry number and spin. Calculated vibrations are r²SCAN+rVV10's harmonic ones, of the whole molecule and of the surface's light atoms that it engages. A small imaginary one counts as real, and any under 50 cm⁻¹ is raised to that. Estimated vibrations come from a rule of ours, which turns a gas's rigid motions into soft vibrations and is fitted to calculated ones, so their prefactors are only typical ones. On 919 calculated states, most of them outside that fit, it misses the free energy's thermal part by 12% on average (about 13-fold in a rate at 280 °C), and by far more with bulky ligands, so it's shifted to match a like calculated state where there is one. For a bulky precursor that is bonded or reacting on an insulator's layer, that shift instead comes from fits of ours to how tightly its structure is held, made on about 4,000 calculated states. With each face left out in turn, they miss those states' thermal part by 5% on average (about threefold in a rate at 250 °C). They're less sure in the most crowded states, and at a top that is no saddle. Every site is taken to cover 0.2 nm², to match the calculated one, to ignore its neighbours and to trap each molecule that strikes it while it's empty. Desorption follows from that by detailed balance. “At once” marks a constant over kT/h, about 10¹³ s⁻¹, where this theory fails and no spread is given. A reaction's rate is how fast an unreacted site is converted for good, if that were its only reaction. A product can fall back until its by-product leaves, or until a further step uses it up, which is assumed to take a second. Only the time that a site spends unreacted is counted, so a rate can exceed that step's. The rate includes the wait for a molecule, so it can't exceed the collisions, and methods that all reach that limit may still differ on the barrier. Tunnelling, other conformers and a weakly bound molecule's free gliding are left out, so the spread isn't the whole error. These are single steps on an ideal face, and not rates of growth."}, "known_errors": ["This method's transition states missed our check against measurements: r²SCAN+rVV10 put 18 of 19, mostly of small molecules on silicon and metals, lower against the gas than experiments do, and was off by 0.38 eV on average (76% of their mean size, or 3.7 decades in a rate at 250 °C), and rev-vdW-DF2 by 0.30 eV (59%). A second check judged r²SCAN+rVV10's mean errors by pass marks that we fixed beforehand. Its measurements are mostly of small molecules, and its desorptions mostly of weakly bound ones, near 200 K. The 55 free-energy barriers to desorption from metals were 22% off, mostly too high, which passes, but is no better than guessing one value for all (rev-vdW-DF2 was 30% off, mostly too low, and misses). Without Au and Ag r²SCAN+rVV10's error is 32%, which would miss. The 31 on bare oxides and graphite were 18% off, which passes (rev-vdW-DF2 was 29% off, and misses). The 20 prefactors of desorption were 1.5 decades off, mostly too high, which only just passes, but is no better than guessing one value for all. The 16 free-energy barriers to a first reaction on metals were 26% off, mostly too low, which misses (rev-vdW-DF2 was 26% off, mostly too low, and misses). The 14 free-energy barriers to a layer's decomposition on metals were 51% off, mostly too high, which misses, and is no better than guessing one value for all (rev-vdW-DF2 was 50% off, and misses). The worst was four times too high, in a perfect layer that left its fragments no free site, and 3 more layers gave no value. The 10 chances that a precursor reacts at a collision were 4.2 decades off, too high in 8, which misses, and is no better than guessing one value for all (rev-vdW-DF2 was 4.0 decades off, too high in 8, and misses). About half of those references are our estimates from the dose that saturates a face, whereas the calculation is for its best site. The 12 chances that H₂ or CH₄ reacts at a collision with a metal were 1.6 decades off, too high in 12, which passes (rev-vdW-DF2 was 1.0 decades off, too high in 10, and passes). The 43 full layers' densities were 27% off, which misses. On metals the outcome was right for 42 of 43 molecules that react on heating, and 18 of 27 that leave whole, which misses. Another 5 of its slowest cases hadn't ended. No rate was checked for a precursor of Mo, Ru or Hf, on a native oxide, or for any precursor on a layer.", "The layer is one packing in a small periodic cell, on an ideal slab, and a missing molecule repeats in every cell. A real layer has a range of gaps, and boundaries and dirt, and can spread aside to make room. A co-reactant can also change it, as by hydrolysing a silane's remaining ligands. So these numbers don't say whether a real film grows. No barrier in a layer has been checked against a measurement.", "Forty cases on layers were searched again, from another seed and with twice the effort. In r²SCAN+rVV10, 76 bound states moved by 0.06 eV on average (5% of the binding), and three were lower by 0.2 to 0.9 eV. 126 reactions' tops moved by 0.15 eV (13% of their mean distance from the gas's level): 12 were lower by 0.2 to 1.3 eV, and 14 higher by 0.2 to 1.0. So the fastest rate at 250 °C moved over a hundredfold on 17 of 75 faces. Both searches share their potentials and their rules for sites, and can miss the same path.", "Outside the rates, energies are electronic ones, extrapolated to no smearing, with no zero-point, thermal or entropy terms and no spin–orbit coupling. They hold for this slab and coverage, and the slab's size wasn't varied for this case.", "These are calculated steps on ideal slabs, and no forecast of whether or where a film grows, even where the methods agree. A rule that we built on such steps called 22 of 50 published cases of selective deposition rightly (44%), where always saying “no selectivity” gets 25."], "doubts": ["This is one patch of 1.2 nm² of one glass, whose sites differ from each other and from other patches'."], "on_the_full_layer": {"the_layer_alone": {"room_above_the_roomiest_site_Å": 2.4, "gap_eV": {"r²SCAN+rVV10": 3.91, "HSE06-D3(BJ)": 5.05}, "band_edges_from_the_vacuum_eV": {"r²SCAN+rVV10": {"highest_filled": -5.44, "lowest_empty": -1.53}, "HSE06-D3(BJ)": {"highest_filled": -6.12, "lowest_empty": -1.07}}, "dipole_e_Å": 0.71}, "binding": {"value": {"quantity": "adsorption energy of the whole precursor, which is negative where it binds", "eV": {"r²SCAN+rVV10": -0.88, "HSE06-D3(BJ)": -0.93, "optB88-vdW": -1.15, "rev-vdW-DF2": -0.78, "ωB97M-V": -1.02}, "agreement": "The slab's 5 methods with dispersion agree on the sign, and span 0.37 eV, or 42% of r²SCAN+rVV10's value."}, "held_by": "no bond or hydrogen bond, going by distances", "shortest_distances_Å": {"its O to an inhibitor's H": 2.32}, "height_of_its_Hf_above_the_undisturbed_layer's_highest_heavy_atom_Å": 1.8, "bader_charge_of_the_bound_molecule_e": 0.02}, "reactions": [{"sort": "an attack at the O that anchors the inhibitor, with a ligand going to the face's Hf", "equation": "[C₂H₃O₂]* + Hf(MeCp)₂Me(OMe) → Me* + [C₂H₃O₂]Hf(MeCp)₂(OMe)*", "outcome": "DFT converged a saddle, which in the learned potential leads from the whole precursor to the products. On the way in between the inhibitors, the potential found no hump that lay above both its own top of the reaction and a level 1.1 eV under the gas.", "doubts": ["Some of these results are doubtful; see the notes after them."], "values": [{"quantity": "energy of the saddle, from the layer and the gas apart", "eV": {"r²SCAN+rVV10": 1.04, "HSE06-D3(BJ)": 1.08, "optB88-vdW": 0.82, "rev-vdW-DF2": 1.21, "ωB97M-V": 0.88}, "agreement": "The slab's 5 methods with dispersion agree on the sign, and span 0.39 eV, or 38% of r²SCAN+rVV10's value."}, {"quantity": "barrier, from the bound precursor to the saddle", "eV": {"r²SCAN+rVV10": 1.92, "HSE06-D3(BJ)": 2.01, "optB88-vdW": 1.97, "rev-vdW-DF2": 1.99, "ωB97M-V": 1.9}, "agreement": "The slab's 5 methods with dispersion span 0.11 eV, or 6% of r²SCAN+rVV10's value."}, {"quantity": "reaction energy with all the products on the surface, from the layer and the gas apart", "eV": {"r²SCAN+rVV10": 0.88, "HSE06-D3(BJ)": 0.89, "optB88-vdW": 0.65, "rev-vdW-DF2": 1.03, "ωB97M-V": 0.68}, "agreement": "The slab's 5 methods with dispersion agree on the sign, and span 0.38 eV, or 43% of r²SCAN+rVV10's value."}], "states": [{"state": "the reaction's top", "energy_eV": 1.04, "lengths_Å": {"Hf146–O93": 2.4, "C173–Hf55": 2.51, "Hf146–C173": 2.68}, "height_of_its_Hf_above_the_undisturbed_layer's_highest_heavy_atom_Å": 0.3, "other_changes_among_the_surface's_own_bonds": "Hf76–O78 and Hf80–O127 formed, and Hf72–O93 parted", "bonded_neighbours_Å": {"Hf55": "O78 2.01, O141 2.09, O100 2.11, O51 2.11, O134 2.19, O135 2.53, C173 2.51, C133 2.74", "O93": "C91 1.25, Hf146 2.40", "Hf146": "O178 1.97, O93 2.40, 11 C at 2.48 to 2.71", "C173": "H174 1.08, H175 1.08, H176 1.08, Hf55 2.51, Hf146 2.68"}, "bader_charges_e": {"Hf55": 2.67, "O93": -1.3, "Hf146": 2.35, "C173": -0.53}, "gap_eV": {"r²SCAN+rVV10": 3.3, "HSE06-D3(BJ)": 4.21}, "dipole_e_Å": 0.88}, {"state": "the products on the surface", "energy_eV": 0.88, "lengths_Å": {"Hf146–O93": 2.12, "C173–Hf55": 2.3, "Hf146–C173": 3.7}, "height_of_its_Hf_above_the_undisturbed_layer's_highest_heavy_atom_Å": 0.4, "other_changes_among_the_surface's_own_bonds": "Hf76–O78 and Hf80–O127 formed, and Hf72–O93 parted", "bonded_neighbours_Å": {"Hf55": "O78 2.11, O141 2.13, O100 2.16, O51 2.18, O134 2.23, O128 2.47, O135 2.50, C173 2.30, C133 2.74", "O93": "C91 1.28, Hf146 2.12", "Hf146": "O178 1.94, O93 2.12, 10 C at 2.47 to 2.60", "C173": "H175 1.09, H176 1.09, H174 1.09, Hf55 2.30"}, "bader_charges_e": {"Hf55": 2.64, "O93": -1.31, "Hf146": 2.39, "C173": -0.39}, "gap_eV": {"r²SCAN+rVV10": 2.76, "HSE06-D3(BJ)": 3.63}, "dipole_e_Å": 1.31}], "positions_Å": {"the reaction's top": "Hf55 4.01 4.38 17.41; C91 2.53 -0.09 17.99; O93 3.08 -0.01 19.12; Hf146 2.91 1.09 21.25; C147 4.17 -0.15 23.04; C148 4.74 1.14 23.07; C149 4.70 2.08 24.23; C150 5.37 1.35 21.81; C151 5.21 0.18 21.04; C152 4.47 -0.75 21.79; H153 3.64 -0.61 23.86; H154 3.68 2.36 24.48; H155 5.26 3.00 24.01; H156 5.16 1.62 25.11; H157 5.84 2.27 21.50; H158 5.52 0.05 20.02; H159 4.18 -1.74 21.47; C160 1.11 0.45 23.03; C161 0.42 1.42 22.27; C162 -0.10 2.72 22.77; C163 0.35 0.93 20.95; C164 0.87 -0.39 20.92; C165 1.35 -0.68 22.20; H166 1.36 0.54 24.08; H167 -0.45 2.63 23.80; H168 -0.93 3.06 22.15; H169 0.69 3.48 22.74; H170 -0.11 1.46 20.13; H171 0.90 -1.05 20.08; H172 1.80 -1.61 22.51; C173 3.68 2.66 19.22; H174 3.75 3.44 19.95; H175 4.49 1.95 19.19; H176 2.69 2.31 18.95; C177 3.32 4.11 22.15; O178 2.70 2.88 22.03; H179 4.42 4.05 22.08; H180 3.08 4.58 23.11; H181 2.98 4.80 21.36"}, "notes_on_the_results": {"doubts": ["Bonds that the equation doesn't show have changed in the reaction's top (Hf55–O128 parted), and its energy includes that."]}}], "not_searched": ["The layer leaves no site for exchange of its OMe with the face's O–H.", "The layer leaves no site for exchange of its Me with the face's O–H.", "The clean face's reaction Hf(MeCp)₂Me(OMe) → Hf(MeCp)₂(OMe)* + Me* wasn't searched here."], "rates": {"celsius": [150, 250, 350], "gas_pressure_Pa": 10, "log10_collisions_with_a_site_per_second": [4.1, 4.1, 4.0], "the_whole_molecule": {"vibrations": "estimated", "entropy_of_adsorption_J_per_mol_K_at_250_C_and_1_bar": -209, "desorption": {"log10_prefactor_per_second_at_250_C": 18.8, "arrhenius_activation_energy_eV_at_250_C": {"r²SCAN+rVV10": 0.76, "rev-vdW-DF2": 0.67, "optB88-vdW": 1.04, "HSE06-D3(BJ)": 0.82, "ωB97M-V": 0.91}, "log10_rate_constant_per_second": {"r²SCAN+rVV10": [9.6, 11.4, 12.6], "rev-vdW-DF2": [10.8, 12.3, "at once"], "optB88-vdW": [6.4, 8.8, 10.4], "HSE06-D3(BJ)": [9.0, 10.9, 12.1], "ωB97M-V": [7.9, 10.0, 11.4], "spread": [4.4, 3.5, null]}}, "log10_share_of_sites_taken_if_it_did_not_react": {"r²SCAN+rVV10": [-5.5, -7.3, -8.5], "rev-vdW-DF2": [-6.6, -8.2, -9.3], "optB88-vdW": [-2.3, -4.7, -6.3], "HSE06-D3(BJ)": [-4.9, -6.8, -8.1], "ωB97M-V": [-3.8, -5.9, -7.4], "spread": [4.3, 3.5, 3.0]}}, "reactions": [{"equation": "[C₂H₃O₂]* + Hf(MeCp)₂Me(OMe) → Me* + [C₂H₃O₂]Hf(MeCp)₂(OMe)*, where the inhibitor's group is in square brackets", "note": "By r²SCAN+rVV10 at 150 °C its product mostly falls back, so its rate rests on the assumed further step, and would be higher if that is quicker.", "vibrations": "estimated", "over_its_transition_state_from_the_bound_molecule": {"log10_prefactor_per_second_at_250_C": 10.3, "arrhenius_activation_energy_eV_at_250_C": {"r²SCAN+rVV10": 1.94, "rev-vdW-DF2": 2.01, "optB88-vdW": 1.98, "HSE06-D3(BJ)": 2.03, "ωB97M-V": 1.92}, "log10_rate_constant_per_second": {"r²SCAN+rVV10": [-12.8, -8.4, -5.4], "rev-vdW-DF2": [-13.6, -9.1, -6.0], "optB88-vdW": [-13.3, -8.8, -5.8], "HSE06-D3(BJ)": [-13.9, -9.2, -6.1], "ωB97M-V": [-12.6, -8.2, -5.2], "spread": [1.3, 1.0, 0.9]}}, "log10_reverse_rate_constant_per_second": {"r²SCAN+rVV10": [10.5, 10.9, 11.1], "rev-vdW-DF2": [10.3, 10.7, 11.0], "optB88-vdW": [10.4, 10.8, 11.0], "HSE06-D3(BJ)": [10.2, 10.6, 10.8], "ωB97M-V": [10.0, 10.4, 10.7], "spread": [0.5, 0.5, 0.4]}, "log10_rate_of_first_reaching_its_product_per_site_per_second": {"r²SCAN+rVV10": [-18.3, -15.7, -13.9], "rev-vdW-DF2": [-20.3, -17.3, -15.2], "optB88-vdW": [-15.6, -13.5, -12.1], "HSE06-D3(BJ)": [-18.7, -16.1, -14.2], "ωB97M-V": [-16.3, -14.1, -12.6], "spread": [4.7, 3.8, 3.1]}, "log10_rate_per_site_per_second": {"r²SCAN+rVV10": [-28.8, -26.6, -25.0], "rev-vdW-DF2": [-30.6, -28.0, -26.2], "optB88-vdW": [-26.0, -24.3, -23.1], "HSE06-D3(BJ)": [-28.9, -26.6, -25.0], "ωB97M-V": [-26.3, -24.6, -23.3], "spread": [4.6, 3.7, 3.1]}}]}}, "on_the_layer_with_one_molecule_missing": {"the_layer_alone": {"room_above_the_roomiest_site_Å": 2.8, "gap_eV": {"r²SCAN+rVV10": 3.95, "HSE06-D3(BJ)": 5.08}, "band_edges_from_the_vacuum_eV": {"r²SCAN+rVV10": {"highest_filled": -5.1, "lowest_empty": -1.15}, "HSE06-D3(BJ)": {"highest_filled": -5.76, "lowest_empty": -0.68}}, "dipole_e_Å": 0.92}, "binding": {"value": {"quantity": "adsorption energy of the whole precursor, which is negative where it binds", "eV": {"r²SCAN+rVV10": -0.75, "HSE06-D3(BJ)": -0.84, "optB88-vdW": -1.04, "rev-vdW-DF2": -0.69, "ωB97M-V": -0.88}, "agreement": "The slab's 5 methods with dispersion agree on the sign, and span 0.35 eV, or 47% of r²SCAN+rVV10's value."}, "held_by": "no bond or hydrogen bond, going by distances", "shortest_distances_Å": {"its O to an inhibitor's H": 2.37}, "height_of_its_Hf_above_the_undisturbed_layer's_highest_heavy_atom_Å": 2.1, "bader_charge_of_the_bound_molecule_e": 0.01}, "reactions": [{"sort": "exchange of its OMe with the face's O–H", "equation": "O–H* + Hf(MeCp)₂Me(OMe) → O–Hf(MeCp)₂Me* + MeOH"}, {"sort": "exchange of its Me with the face's O–H", "equation": "O–H* + Hf(MeCp)₂Me(OMe) → O–Hf(MeCp)₂(OMe)* + CH₄", "outcome": "DFT converged a saddle.", "doubts": ["Some of these results are doubtful; see the notes after them."], "values": [{"quantity": "energy of the saddle, from the layer and the gas apart", "eV": {"r²SCAN+rVV10": 0.99, "HSE06-D3(BJ)": 1.1, "optB88-vdW": 0.72, "rev-vdW-DF2": 1.19, "ωB97M-V": 1.02}, "agreement": "The slab's 5 methods with dispersion agree on the sign, and span 0.47 eV, or 47% of r²SCAN+rVV10's value."}, {"quantity": "barrier, from the bound precursor to the saddle", "eV": {"r²SCAN+rVV10": 1.74, "HSE06-D3(BJ)": 1.94, "optB88-vdW": 1.76, "rev-vdW-DF2": 1.88, "ωB97M-V": 1.9}, "agreement": "The slab's 5 methods with dispersion span 0.20 eV, or 11% of r²SCAN+rVV10's value."}, {"quantity": "that top less the same reaction's on the clean face, each from its own reactants apart, in its own cell and at its own best site, which needn't be the same one", "eV": {"r²SCAN+rVV10": 1.61, "HSE06-D3(BJ)": 1.76, "optB88-vdW": 1.37, "rev-vdW-DF2": 1.59, "ωB97M-V": 1.51}, "agreement": "The slab's 5 methods with dispersion agree on the sign, and span 0.39 eV, or 24% of r²SCAN+rVV10's value."}, {"quantity": "reaction energy with all the products on the surface, from the layer and the gas apart", "eV": {"r²SCAN+rVV10": -1.52, "HSE06-D3(BJ)": -1.45, "optB88-vdW": -1.81, "rev-vdW-DF2": -1.32, "ωB97M-V": -1.62}, "agreement": "The slab's 5 methods with dispersion agree on the sign, and span 0.49 eV, or 32% of r²SCAN+rVV10's value."}, {"quantity": "reaction energy with its last product in the gas, from the layer and the gas apart", "eV": {"r²SCAN+rVV10": -1.33, "HSE06-D3(BJ)": -1.26, "optB88-vdW": -1.57, "rev-vdW-DF2": -1.14, "ωB97M-V": -1.41}, "agreement": "The slab's 5 methods with dispersion agree on the sign, and span 0.43 eV, or 32% of r²SCAN+rVV10's value."}], "states": [{"state": "the reaction's top", "energy_eV": 0.99, "lengths_Å": {"H91–C168": 1.56, "Hf141–O90": 2.14, "O90–H91": 1.09, "Hf141–C168": 2.56}, "height_of_its_Hf_above_the_undisturbed_layer's_highest_heavy_atom_Å": 0.5, "other_changes_among_the_surface's_own_bonds": "Hf55–O137 and Hf70–O137 formed, and Hf70–O90, Hf72–O95, Hf76–O78 and Hf80–O130 parted", "bonded_neighbours_Å": {"O90": "H91 1.09, Hf55 2.02, Hf141 2.14", "H91": "O90 1.09, Hf141 2.12", "Hf141": "O173 1.92, O90 2.14, H91 2.12, 8 C at 2.39 to 2.66", "C168": "H169 1.09, H171 1.09, H170 1.10, Hf141 2.56"}, "bader_charges_e": {"O90": -1.29, "H91": 0.52, "Hf141": 2.41, "C168": -0.48}, "gap_eV": {"r²SCAN+rVV10": 2.4, "HSE06-D3(BJ)": 3.23}, "dipole_e_Å": 0.17}, {"state": "the products on the surface", "energy_eV": -1.52, "lengths_Å": {"H91–C168": 1.09, "Hf141–O90": 1.97, "O90–H91": 6.73, "Hf141–C168": 5.84}, "height_of_its_Hf_above_the_undisturbed_layer's_highest_heavy_atom_Å": 0.5, "other_changes_among_the_surface's_own_bonds": "Hf70–O137 and Hf72–O136 formed, and Hf70–O90, Hf72–O95, Hf76–O78 and Hf80–O130 parted", "bonded_neighbours_Å": {"O90": "Hf55 1.94, Hf141 1.97", "H91": "C168 1.09", "Hf141": "O173 1.96, O90 1.97, 10 C at 2.50 to 2.58", "C168": "H169 1.09, H91 1.09, H171 1.09, H170 1.09"}, "bader_charges_e": {"O90": -1.27, "H91": -0.02, "Hf141": 2.4, "C168": -0.01}, "gap_eV": {"r²SCAN+rVV10": 3.47, "HSE06-D3(BJ)": 4.36}, "dipole_e_Å": 0.56}, {"state": "the surface without what leaves", "energy_eV": -1.33, "lengths_Å": {"Hf141–O90": 1.97}, "height_of_its_Hf_above_the_undisturbed_layer's_highest_heavy_atom_Å": 0.5, "other_changes_among_the_surface's_own_bonds": "Hf70–O137 and Hf72–O136 formed, and Hf70–O90, Hf72–O95, Hf76–O78 and Hf80–O130 parted", "bonded_neighbours_Å": {"O90": "Hf55 1.94, Hf141 1.97", "Hf141": "O173 1.96, O90 1.97, 10 C at 2.51 to 2.58"}, "bader_charges_e": {"O90": -1.27, "Hf141": 2.4}, "gap_eV": {"r²SCAN+rVV10": 3.49, "HSE06-D3(BJ)": 4.38}, "dipole_e_Å": 0.59}], "notes_on_the_results": {"doubts": ["Its saddle wasn't followed down to the reactants and the products.", "The search moved inhibitors by up to 2.0 Å across the face, and the energies include that. No barrier to those moves was calculated, so the layer may block more than this shows.", "The search drew one of the face's own O atoms 2.6 Å up, and the energies include that. No barrier to that was calculated.", "The search drew one of the face's own O atoms 2.8 Å up in the products, and the energies include that. No barrier to that was calculated."]}}, {"sort": "an attack at the O that anchors the inhibitor, with a ligand going to the face's Hf", "equation": "[C₂H₃O₂]* + Hf(MeCp)₂Me(OMe) → Me* + [C₂H₃O₂]Hf(MeCp)₂(OMe)*", "outcome": "DFT converged a saddle, which in the learned potential leads from the whole precursor to the products. On the way in between the inhibitors, the potential found no hump that lay above both its own top of the reaction and a level 1.1 eV under the gas.", "values": [{"quantity": "energy of the saddle, from the layer and the gas apart", "eV": {"r²SCAN+rVV10": 0.96, "HSE06-D3(BJ)": 1.05, "optB88-vdW": 0.7, "rev-vdW-DF2": 1.15, "ωB97M-V": 0.77}, "agreement": "The slab's 5 methods with dispersion agree on the sign, and span 0.45 eV, or 47% of r²SCAN+rVV10's value."}, {"quantity": "barrier, from the bound precursor to the saddle", "eV": {"r²SCAN+rVV10": 1.71, "HSE06-D3(BJ)": 1.88, "optB88-vdW": 1.74, "rev-vdW-DF2": 1.84, "ωB97M-V": 1.65}, "agreement": "The slab's 5 methods with dispersion span 0.23 eV, or 13% of r²SCAN+rVV10's value."}, {"quantity": "reaction energy with all the products on the surface, from the layer and the gas apart", "eV": {"r²SCAN+rVV10": 0.49, "HSE06-D3(BJ)": 0.5, "optB88-vdW": 0.27, "rev-vdW-DF2": 0.69, "ωB97M-V": 0.27}, "agreement": "The slab's 5 methods with dispersion agree on the sign, and span 0.42 eV, or 86% of r²SCAN+rVV10's value."}], "states": [{"state": "the reaction's top", "energy_eV": 0.96, "lengths_Å": {"Hf141–O95": 2.25, "C168–Hf55": 2.54, "Hf141–C168": 2.75}, "height_of_its_Hf_above_the_undisturbed_layer's_highest_heavy_atom_Å": 0.4, "other_changes_among_the_surface's_own_bonds": "Hf72–O95 parted", "bonded_neighbours_Å": {"Hf55": "O78 2.07, O90 2.08, O136 2.10, O51 2.15, O102 2.25, O130 2.32, C168 2.54", "O95": "C93 1.26, Hf141 2.25", "Hf141": "O173 2.02, O95 2.25, 11 C at 2.48 to 2.75", "C168": "H170 1.08, H169 1.08, H171 1.08, Hf55 2.54, Hf141 2.75"}, "bader_charges_e": {"Hf55": 2.69, "O95": -1.29, "Hf141": 2.34, "C168": -0.55}, "gap_eV": {"r²SCAN+rVV10": 3.28, "HSE06-D3(BJ)": 4.07}, "dipole_e_Å": 0.94}, {"state": "the products on the surface", "energy_eV": 0.49, "lengths_Å": {"Hf141–O95": 2.1, "C168–Hf55": 2.3, "Hf141–C168": 4.23}, "height_of_its_Hf_above_the_undisturbed_layer's_highest_heavy_atom_Å": 0.6, "other_changes_among_the_surface's_own_bonds": "Hf72–O95 parted", "bonded_neighbours_Å": {"Hf55": "O90 2.05, O136 2.11, O78 2.13, O51 2.25, O102 2.26, O130 2.29, C168 2.30", "O95": "C93 1.28, Hf141 2.10", "Hf141": "O173 1.93, O95 2.10, 10 C at 2.49 to 2.56", "C168": "H169 1.09, H170 1.09, H171 1.10, Hf55 2.30"}, "bader_charges_e": {"Hf55": 2.67, "O95": -1.3, "Hf141": 2.39, "C168": -0.43}, "gap_eV": {"r²SCAN+rVV10": 2.79, "HSE06-D3(BJ)": 3.69}, "dipole_e_Å": 1.36}]}], "not_searched": ["The clean face's reaction Hf(MeCp)₂Me(OMe) → Hf(MeCp)₂(OMe)* + Me* wasn't searched here."], "rates": {"celsius": [150, 250, 350], "gas_pressure_Pa": 10, "log10_collisions_with_a_site_per_second": [4.1, 4.1, 4.0], "the_whole_molecule": {"vibrations": "estimated", "entropy_of_adsorption_J_per_mol_K_at_250_C_and_1_bar": -209, "desorption": {"log10_prefactor_per_second_at_250_C": 18.8, "arrhenius_activation_energy_eV_at_250_C": {"r²SCAN+rVV10": 0.63, "optB88-vdW": 0.93, "HSE06-D3(BJ)": 0.73, "ωB97M-V": 0.76}, "log10_rate_constant_per_second": {"r²SCAN+rVV10": [11.2, 12.6, "at once"], "rev-vdW-DF2": [11.8, "at once", "at once"], "optB88-vdW": [7.7, 9.8, 11.2], "HSE06-D3(BJ)": [10.1, 11.8, 12.9], "ωB97M-V": [9.6, 11.4, 12.6], "spread": [4.1, null, null]}}, "log10_share_of_sites_taken_if_it_did_not_react": {"r²SCAN+rVV10": [-7.1, -8.6, -9.6], "rev-vdW-DF2": [-7.7, -9.1, -10.0], "optB88-vdW": [-3.6, -5.8, -7.2], "HSE06-D3(BJ)": [-6.0, -7.7, -8.8], "ωB97M-V": [-5.5, -7.3, -8.5], "spread": [4.1, 3.3, 2.8]}}, "reactions": [{"equation": "O–H* + Hf(MeCp)₂Me(OMe) → O–Hf(MeCp)₂Me* + MeOH"}, {"equation": "O–H* + Hf(MeCp)₂Me(OMe) → O–Hf(MeCp)₂(OMe)* + CH₄", "vibrations": "estimated", "over_its_transition_state_from_the_bound_molecule": {"log10_prefactor_per_second_at_250_C": 11.8, "log10_rate_constant_per_second": {"r²SCAN+rVV10": [-8.4, -4.5, -1.9], "rev-vdW-DF2": [-10.1, -5.9, -3.1], "optB88-vdW": [-8.6, -4.7, -2.1], "HSE06-D3(BJ)": [-10.7, -6.5, -3.5], "ωB97M-V": [-10.3, -6.1, -3.2], "spread": [2.3, 2.0, 1.6]}}, "log10_rate_per_site_per_second_if_it_were_the_only_reaction": {"r²SCAN+rVV10": [-15.4, -13.1, -11.5], "rev-vdW-DF2": [-17.8, -15.0, -13.1], "optB88-vdW": [-12.2, -10.5, -9.3], "HSE06-D3(BJ)": [-16.7, -14.2, -12.4], "ωB97M-V": [-15.8, -13.4, -11.7], "spread": [5.6, 4.5, 3.8]}}, {"equation": "[C₂H₃O₂]* + Hf(MeCp)₂Me(OMe) → Me* + [C₂H₃O₂]Hf(MeCp)₂(OMe)*, where the inhibitor's group is in square brackets", "note": "By r²SCAN+rVV10 at 150 °C its product mostly falls back, so its rate rests on the assumed further step, and would be higher if that is quicker.", "vibrations": "estimated", "over_its_transition_state_from_the_bound_molecule": {"log10_prefactor_per_second_at_250_C": 9.8, "log10_rate_constant_per_second": {"r²SCAN+rVV10": [-10.8, -6.8, -4.2], "rev-vdW-DF2": [-12.4, -8.1, -5.3], "optB88-vdW": [-11.1, -7.1, -4.4], "HSE06-D3(BJ)": [-12.9, -8.5, -5.6], "ωB97M-V": [-10.0, -6.2, -3.7], "spread": [2.9, 2.3, 1.9]}}, "log10_rate_per_site_per_second_if_it_were_the_only_reaction": {"r²SCAN+rVV10": [-23.9, -22.6, -21.6], "rev-vdW-DF2": [-26.4, -24.6, -23.3], "optB88-vdW": [-21.3, -20.5, -19.9], "HSE06-D3(BJ)": [-24.1, -22.7, -21.8], "ωB97M-V": [-21.3, -20.5, -19.9], "spread": [5.1, 4.1, 3.4]}}]}}, "run_times": ["annealing of the layer with the learned potential PET-MAD and D3(BJ), 2 runs (140 to 145 atoms): 490 to 502 s each on 16 vCPUs (AMD EPYC).", "search for the precursor's poses on the layer with the learned potential PET-MAD and D3(BJ), 2 runs (176 to 181 atoms): 887 to 903 s each on 16 vCPUs (AMD EPYC).", "search for the precursor's reaction in the layer with the learned potential PET-MAD and D3(BJ), 5 runs (176 to 181 atoms): 2,569 to 4,813 s each on 16 vCPUs (AMD EPYC).", "r²SCAN+rVV10 relaxation of a molecule in the DFT code, with the learned potential PET-MAD choosing the steps (36 atoms): 74 s on 16 vCPUs (AMD EPYC).", "r²SCAN+rVV10 single point of a molecule in the DFT code, with a search for lower electronic states (36 atoms): 57 s on 16 vCPUs (AMD EPYC).", "r²SCAN+rVV10 relaxation, with the learned potential PET-MAD choosing the steps, 19 runs (140 to 181 atoms): 30 to 288 s each on 16 vCPUs (AMD EPYC, Intel Xeon).", "anneals by molecular dynamics, and relaxations with a learned potential, and not DFT, 8 runs (176 to 181 atoms): 64 to 205 s each on one shared H100.", "r²SCAN+rVV10 single point, with a search for lower electronic states, 15 runs (140 to 181 atoms): 114 to 792 s each on 16 vCPUs (AMD EPYC, Intel Xeon).", "r²SCAN+rVV10 search for a saddle in the DFT code, with the learned potential PET-MAD choosing the steps, 7 runs (176 to 181 atoms): 149 to 685 s each on 16 vCPUs (AMD EPYC, Intel Xeon).", "rev-vdW-DF2 single point, with a search for lower electronic states, 3 runs (140 to 145 atoms): 97 to 138 s each on 16 vCPUs (AMD EPYC, Intel Xeon).", "optB88-vdW single point, with a search for lower electronic states, 3 runs (140 to 145 atoms): 97 to 153 s each on 16 vCPUs (AMD EPYC, Intel Xeon).", "HSE06-D3(BJ) single point, with a search for lower electronic states, 2 runs (140 to 145 atoms): 21 to 26 s each on one H200.", "ωB97M-V single point, with a search for lower electronic states (145 atoms): 52 s on one H200.", "rev-vdW-DF2 single point of a molecule in the DFT code, with a search for lower electronic states (36 atoms): 27 s on 16 vCPUs (AMD EPYC).", "optB88-vdW single point of a molecule in the DFT code, with a search for lower electronic states (36 atoms): 40 s on 16 vCPUs (Intel Xeon).", "HSE06-D3(BJ) single point of a molecule in the DFT code, with a search for lower electronic states (36 atoms): 16 s on one H200.", "ωB97M-V single point of a molecule in the DFT code, with a search for lower electronic states (36 atoms): 22 s on one H200.", "rev-vdW-DF2 single points on 3 structures in the DFT code, with a search for lower electronic states (181 atoms): 197 s on 16 vCPUs (AMD EPYC).", "optB88-vdW single points on 3 structures in the DFT code, with a search for lower electronic states (181 atoms): 329 s on 16 vCPUs (Intel Xeon).", "HSE06-D3(BJ) single points on 3 structures in the DFT code, with a search for lower electronic states (181 atoms): 5,049 s on 16 vCPUs (Intel Xeon).", "ωB97M-V single points on 3 structures in the DFT code, with a search for lower electronic states (181 atoms): 17,407 s on 16 vCPUs (Intel Xeon).", "r²SCAN+rVV10 relaxation of a molecule in the DFT code, with the learned potential PET-MAD choosing the steps, 2 runs (5 to 6 atoms): 16 to 27 s each on 8 vCPUs (AMD EPYC).", "r²SCAN+rVV10 single point of a molecule in the DFT code, with a search for lower electronic states, 2 runs (5 to 6 atoms): 23 to 31 s each on 8 vCPUs (AMD EPYC).", "HSE06-D3(BJ) single point, with a search for lower electronic states (140 atoms): 1,355 s on 16 vCPUs (Intel Xeon).", "ωB97M-V single point, with a search for lower electronic states (140 atoms): 2,639 s on 16 vCPUs (Intel Xeon).", "ωB97M-V single point, with a search for lower electronic states (140 atoms): 53 s on one H100.", "rev-vdW-DF2 single point of a molecule in the DFT code, with a search for lower electronic states, 2 runs (5 to 6 atoms): 13 to 16 s each on 8 vCPUs (AMD EPYC).", "optB88-vdW single point of a molecule in the DFT code, with a search for lower electronic states, 2 runs (5 to 6 atoms): 13 to 17 s each on 8 vCPUs (AMD EPYC).", "HSE06-D3(BJ) single point of a molecule in the DFT code, with a search for lower electronic states, 2 runs (5 to 6 atoms): 14 s each on 8 vCPUs (AMD EPYC).", "ωB97M-V single point of a molecule in the DFT code, with a search for lower electronic states, 2 runs (5 to 6 atoms): 40 to 60 s each on 8 vCPUs (AMD EPYC).", "rev-vdW-DF2 single points on 9 structures in the DFT code, with a search for lower electronic states (176 atoms): 749 s on 16 vCPUs (AMD EPYC).", "optB88-vdW single points on 9 structures in the DFT code, with a search for lower electronic states (176 atoms): 1,257 s on 16 vCPUs (AMD EPYC).", "HSE06-D3(BJ) single points on 9 structures in the DFT code, with a search for lower electronic states (176 atoms): 7,410 s on 16 vCPUs (AMD EPYC).", "ωB97M-V single points on 9 structures in the DFT code, with a search for lower electronic states (176 atoms): 22,757 s on 16 vCPUs (AMD EPYC).", "r²SCAN+rVV10 force constants by finite differences in the DFT code, 5 runs (36 to 176 atoms): 284 to 1,591 s each on 16 vCPUs (AMD EPYC, Intel Xeon)."]}